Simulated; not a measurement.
{"formula": "TiPd2", "space_group": "I4/mmm", "property": "electric field gradients and quadrupole couplings", "method": {"name": "r²SCAN", "program": "dft", "known_error": "In our tests on 74 crystals, 83 quadrupole couplings of various elements lay typically 10% from the measured ones, and within 25% four times in five, though small ones can be far off."}, "notes": ["The gradients are for atoms at rest. Vzz is the tensor's principal value of largest size. A coupling is the size of eQVzz/h, for the isotope's tabulated quadrupole moment Q (Stone, IAEA, INDC(NDS)-0833, 2021)."], "structure": {"cell": {"a": 3.244, "c": 8.681}, "sites": [["Ti", "2a", 0, 0, 0], ["Pd", "4e", 0, 0, 0.3429]], "relaxed_in": "r²SCAN", "starting_structure": "a calculated one from the Materials Project"}, "values": {"sites": {"Ti": {"Vzz_1e21_V_per_m2": 1.23, "asymmetry": 0.0, "Vzz_axis": "along c (towards a neighbouring Pd)", "isotope": "49Ti", "quadrupole_coupling_size_MHz": 7.33, "highest_NQR_line_MHz": 1.57}, "Pd": {"Vzz_1e21_V_per_m2": null}}}, "ground_state": {"method": "r²SCAN", "program": "dft", "energy_above_hull_meV_per_atom": 0, "magnetic_order": "none"}, "notes_on_the_results": {"notes": ["In 10²¹ V/m², Vzz comes out as −10.0 (asymmetry 0.00) at Pd. That isn't given as a value, since it's what is left of large parts that cancel, on which our codes have disagreed."]}, "run_times": {"this_property": ["r²SCAN single point with electric field gradients (3 atoms, 23,328 k-points): 13 s on 16 vCPUs (AMD EPYC).", "r²SCAN single point with electric field gradients (3 atoms, 9,000 k-points): 12 s on 4 vCPUs (AMD EPYC).", "Together these used 4.3 vCPU-minutes."]}}